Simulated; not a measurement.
{"formula": "FeInGaF6", "space_group": "C2", "property": "quasiparticle band gap", "method": {"name": "G₀W₀ from r²SCAN, without phonons or spin–orbit coupling, but for the values that name the coupling", "program": "VASP 6.6.1", "known_error": "In our tests on 16 magnetic insulators of 3d metals, G₀W₀ from r²SCAN missed the measured gap, mostly an optical one, by 0.35 eV on average and by 1.1 at worst, and was usually too narrow."}, "notes": ["The d orbitals of Fe are filled as in the ground state, but neither r²SCAN nor G₀W₀ has a U.", "The least direct gap is taken within one spin.", "Excitations within a partly filled d shell can absorb light far below this gap.", "VASP gives the quasiparticle levels, in the ground state's magnetic order, and our own scripts extrapolate them in k-points and basis and interpolate them between k-points.", "Coordinates of k are in the reciprocal axes of the conventional cell.", "The remaining notes are on the crystal's structure and ground state.", "The crystal's structure is within 0.1 Å of space group P312.", "r²SCAN+U can choose the wrong magnetic order, or give one to a crystal that really has none.", "With a U, an order of the d orbitals can distort a crystal far more than it really does."], "caution": "The crystal's structure or ground state is in some doubt; see the notes after the results.", "values": {"band_gap_eV": 4.36, "gap_type": "between opposite spins", "valence_top_at": "zone-boundary point k = (0.5, 0.5, 0)", "conduction_bottom_at": "zone-boundary point k = (0, 0, 0.5)", "least_direct_gap_eV": 4.74, "least_direct_gap_at": "zone-boundary point k = (0, 0, 0.5)", "numerical_error_eV": 0.15, "band_gap_with_spin_orbit_eV": 4.36, "band_gap_in_r²SCAN_eV": 1.24, "distance_between_the_two_spins'_valence_tops_eV": 1.87, "distance_between_the_two_spins'_conduction_bottoms_eV": 0.31, "quasiparticle_weight_at_valence_top": 0.72, "quasiparticle_weight_at_conduction_bottom": 0.84}, "structure": {"cell": {"a": 5.357, "b": 9.316, "c": 5.87, "beta": 90.08}, "sites": [["Fe", "2a", 0, 0, 0], ["In", "2b", 0, 0.6645, 0.5], ["Ga", "2a", 0, 0.3333, 0], ["F", "4c", 0.121, 0.1781, 0.8196], ["F", "4c", 0.1656, 0.47, 0.8154], ["F", "4c", 0.2027, 0.8473, 0.8228]], "relaxed_in": "r²SCAN+U (U = 2.5 eV on Fe)", "starting_structure": "a calculated one from the Alexandria database"}, "ground_state": {"method": "r²SCAN+U", "program": "our DFT code", "energy_above_hull_meV_per_atom": 37, "band_gap_eV": 3.02, "magnetic_order": "ferromagnetic", "kind_of_order_is_decided_in_this_method": false}, "notes_on_the_results": {"notes": ["The valence top is in the minority spin, and the conduction bottom in the other.", "The valence top of the minority spin lies 1.87 eV above the other spin's, and the conduction bottom of the majority spin lies 0.31 eV below the other spin's. The two bottoms lie 0.12 eV apart in r²SCAN+U and 0.47 eV apart in r²SCAN (with the other spin's lower).", "By their charge within the atoms' spheres, the states at the top are 86% Fe d, and those at the bottom 11% Ga s and 10% F s. Those at the other spin's bottom are 10% Ga s. At the bottom and the other spin's bottom, most of the charge lies between the spheres. At the k-points that were calculated, the lowest empty level with 35% or more of its charge in d orbitals lies 1.17 eV above the bottom. It has 80% in them, with most on Fe. In r²SCAN a d level is the lowest. In these runs r²SCAN's own gap is 1.24 eV, and these two states lie 1.72 eV apart in it. The electrons' permittivity ε∞, in the RPA on r²SCAN's orbitals, is 2.4 on the finest mesh. The quasiparticles' weights Z are 0.72 at the top and 0.84 at the bottom.", "Convergence: meshes of 3, 8 and 27 k-points, with the screening and the empty bands cut off at 100 eV, put the two edge states 3.98 eV apart. Extrapolating the mesh changes that by +0.01 eV, and extrapolating the basis by +0.37 eV. These steps are numerical, and only their sum is G₀W₀'s gap. The basis's effect was found on a coarse mesh, with cutoffs of up to 370 eV, and carried to these states by a fit on their orbitals. The gap's numerical error is about ±0.15 eV, mostly from the basis. The error of the conduction bottoms' distance is about ±0.15 eV.", "With spin–orbit coupling and the spins along c, the gap is 4.36 eV, the two spins' conduction bottoms lie 0.31 eV apart and the lowest empty d level lies 1.15 eV above the bottom. The shifts are those of like states in self-consistent r²SCAN+U, at the edges' k-points and others near them in energy. That run has a U of 4 eV, starts from the collinear filling of the d orbitals, and tries no other.", "The remaining notes are on the crystal's structure and ground state.", "The crystal's relaxation began in space group P312 with 9 atoms in the primitive cell, and didn't keep that symmetry.", "The magnetic order is undecided, since the lowest states are too close to rank with confidence.", "The gap depends on the order: in r²SCAN+U and on the same k-points, another state, with opposed spins and no net moment, has a gap that is 0.06 eV wider."]}, "run_times": {"this_property": ["Our DFT code, r²SCAN+U single point with band energies (9 atoms, 288 k-points, bands at 9 k-points, spin-polarised): 16 s on 16 vCPUs (Intel Xeon)."]}}